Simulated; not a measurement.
{"formula": "LiPa4O10", "space_group": "I4/m", "property": "relaxed structure and formation energy", "method": {"name": "r²SCAN", "program": "dft", "known_error": "On compounds of Pa to Cm in our tests, with or without rVV10, it missed over 50 measured formation enthalpies by 0.07 to 0.08 eV per atom and 147 volumes by 2.2% on average. Its competing phases and elements may have used any of our builds. Put on one zero, their energies agreed within 0.13 meV per atom in nine of ten, but about one magnetic run in fifty ended in another state."}, "notes": ["A learned potential took the relaxation's first steps, and DFT finished it. No distortion of lower symmetry was looked for, except any that an order of spins or orbitals brings, so the crystal may be unstable against one.", "The values with spin–orbit coupling rest on a further run, with no atom moved and the spins started along c. All the others leave it out. With Pa to Cm we haven't tested the coupling's effect on the formation energy against measurement, and it can differ much between functionals and between programs.", "The hull is built from a list of measured and predicted phases of these elements, in the same method. Most of those were relaxed by a learned potential and then loosely by DFT, which in a few left the potential's cell as it was.", "In our tests the cohesive energies of Th to Cm missed by up to 1 eV per atom.", "The states at the Fermi level are averaged over about 0.1 eV.", "A label such as O1 counts that element's sites, in the structure's order.", "The formation energy is relative to bcc Li, tetragonal Pa and O₂ molecules.", "Our list of phases has no other structure of this formula, so none was compared.", "Few compounds of Pa have been made, so a missing competing phase is likelier than usual.", "Protactinium has no stable isotope, so this crystal is radioactive.", "r²SCAN can give a metal moments that are too large, or that the real one lacks, and can choose the wrong order."], "caution": "Some of these results are doubtful; see the notes after them.", "values": {"formation_energy_eV_per_atom": -3.741, "energy_above_hull_meV_per_atom": 0, "cohesive_energy_eV_per_atom": 7.44, "band_gap_eV": 0.0, "states_at_fermi_level_per_eV_per_atom": 0.41, "unenhanced_sommerfeld_coefficient_mJ_per_K2_per_mol_of_atoms": 0.96, "density_g_per_cm3": 9.39, "volume_Å3_per_atom": 12.87, "magnetic_order": "ferromagnetic", "kind_of_order_is_decided_in_this_method": true, "net_moment_μB_per_formula_unit": 1.0, "formation_energy_with_spin_orbit_eV_per_atom": -3.766, "band_gap_with_spin_orbit_eV": 0.0, "states_at_fermi_level_with_spin_orbit_per_eV_per_atom": 0.71, "dimensions_of_bonding": 3, "is_polar": false, "nearest_neighbours_Å": {"Pa–O": 2.27, "Li–O": 2.41}, "neighbours": {"Li": "8 O at 2.41 Å [LiO₈ cube]", "Pa": "8 O at 2.27 to 2.36 Å [PaO₈ cube]", "O1": "4 Pa at 2.36 Å", "O2": "3 Pa (1 at 2.27, 1 at 2.28 and 1 at 2.29 Å) and 1 Li at 2.41 Å"}, "shortest_distances_of_other_pairs_Å": {"Pa–Pa": 3.74, "Li–Pa": 3.77}, "lowest_mixture_of_other_formulas": [{"formula": "LiPa3O8", "space_group": "Pm-3m", "share_of_atoms": 0.667, "formation_energy_eV_per_atom": -3.697, "structure_is_from": "Alexandria"}, {"formula": "LiPa9O20", "space_group": "P-1", "share_of_atoms": 0.333, "formation_energy_eV_per_atom": -3.801, "structure_is_by_analogy": true}], "energy_above_that_mixture_meV_per_atom": -9}, "structure": {"cell": {"a": 8.481, "c": 5.367}, "sites": [["Li", "2a", 0, 0, 0], ["Pa", "8h", 0.2052, 0.3971, 0], ["O", "4d", 0, 0.5, 0.25], ["O", "16i", 0.1019, 0.2091, 0.259]], "relaxed_in": "r²SCAN", "before_relaxation": {"source": "a calculated one from the Alexandria database", "space_group": "I4/m", "cell": {"a": 8.516, "c": 5.39}, "sites": [["Li", "2a", 0, 0, 0], ["Pa", "8h", 0.205, 0.397, 0], ["O", "4d", 0, 0.5, 0.25], ["O", "16i", 0.1018, 0.2091, 0.2592]]}}, "notes_on_the_results": {"notes": ["Through its 8 O, Li shares edges with 12 Pa. Through its 8 O, Pa shares edges with 3 Li and 9 Pa.", "The relaxed crystal is itself among the listed phases, one from Alexandria.", "Its Fermi level lies about 0.2 eV above a gap of about 3.3 eV, with 1 electron between them for every 15 atoms. r²SCAN puts the filled 5f levels of protactinium too high and the empty ones too low, which can close a gap, and then makes its magnetic order unreliable. Such salts are usually insulators, so the real crystal may well have a gap.", "Spin–orbit coupling's change in the states at the Fermi level is so large that it may come from a sharp peak in the density of states, and is then unreliable.", "Spin–orbit coupling takes its largest spin moment from 0.20 to 0.10 μB."]}, "run_times": {"relaxation_and_ground_state": ["The learned potential PET-MAD, first guess at the structure, which DFT may not use (15 atoms): 10 s on 4 vCPUs (Intel Xeon).", "r²SCAN single point, 5 runs (15 atoms): from 12 s (45 k-points, spin-polarised) to 89 s (96 k-points, spin-polarised, light settings) on 4 vCPUs (Intel Xeon), summing to 3.5 min.", "r²SCAN single point, 3 runs (30 atoms, 48 k-points, spin-polarised, light settings): 6 to 7 s each on 16 vCPUs, summing to 19 s.", "r²SCAN relaxation, 2 runs (15 atoms, spin-polarised): 14 s (500 k-points, 2 steps) and 20 s (256 k-points, 6 steps) on 16 vCPUs.", "r²SCAN relaxation (15 atoms, 500 k-points, 4 steps): 47 s on 4 vCPUs (Intel Xeon 6975P-C).", "r²SCAN single point with band energies, 3 runs (15 atoms, 500 k-points, spin-polarised): from 20 s (bands at 35 k-points) to 52 s (bands at 191 k-points) on 16 vCPUs (Intel Xeon), summing to 1.9 min.", "r²SCAN single point with density of states (15 atoms, 6×6×6 k-mesh, 12×12×12 k-mesh for the density of states, spin-polarised): 18 s on 16 vCPUs (Intel Xeon).", "r²SCAN+SOC single point with density of states (15 atoms, 6×6×6 k-mesh, 12×12×12 k-mesh for the density of states): 1.9 min on 16 vCPUs (Intel Xeon).", "Together these used 99 vCPU-minutes."]}}